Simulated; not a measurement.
{"material": "Al₀.₁₈₇₅Ga₀.₈₁₂₅N/Al₀.₃₇₅Ga₀.₆₂₅N on Al₀.₂₅Ga₀.₇₅N(0001)", "family": "junctions of wurtzite nitrides and oxides", "design": {"substrate": "Al0.25Ga0.75N", "face": "0001", "first": "Al0.1875Ga0.8125N", "second": "Al0.375Ga0.625N"}, "junction": "Al₀.₁₈₇₅Ga₀.₈₁₂₅N/Al₀.₃₇₅Ga₀.₆₂₅N on Al₀.₂₅Ga₀.₇₅N(0001)", "substrate": "Al0.25Ga0.75N", "face": "0001", "method": "VASP. Each layer is strained to the substrate's lattice and relaxed in r²SCAN+rVV10. Its band edges are HSE06's, plus the shift that spin–orbit coupling gives the valence edge in r²SCAN. A superlattice of the two, relaxed in r²SCAN, lines them up. An alloy's conduction edge is the centre of its lowest unfolded valley.", "check_against_measurements": {"summary": "Against ten measured wurtzite junctions, all with GaN or ZnO as one side, changes in the barrier for holes were worse than predicting none. That comes from ScAlN on GaN, which missed a second-hand value (Jin et al., 2020, as quoted by Lonergan et al., 2026) by 0.79 eV. Our DFT code gives the same barrier within 0.01, and the cause is unchecked. Scandium was left out of these rules after that was seen. The other nine missed by 0.07 on average, where their measured barriers average only 0.11 and none is over 0.25, so they miss the bar too. Of four barriers for electrons, two came out at about half the measured value, and one at over twice it. Larger barriers are unchecked, and the gaps weren't scored.", "properties": {"barrier for electrons": {"bar": "missed, with only four measured junctions against the six needed, which were 0.18 eV off on barriers that average 0.33", "least_change_taken_as_resolved": "0.35 eV"}, "barrier for holes": {"bar": "missed, with an error in a change of 0.25 eV, or 0.09 without one junction with scandium, where predicting no change has 0.17 and the bar is half of that", "least_change_taken_as_resolved": "0.35 eV"}}, "failed": {"barrier for holes, counting one junction with scandium, which was then left out of the family": "an error in a change of 0.25 eV, against a bar of 0.09 and 0.17 for predicting no change"}}, "limits": "The atoms are at rest and the interfaces abrupt. Each layer is taken as coherent and uniform, whether or not it could be grown so. This method's gaps are mostly too small, by up to about 0.3 eV in cubic III–V compounds, 0.5 in cubic II–VI ones and 0.9 in ZnO, so it can close a narrow gap that is really open. On this polar face the layers' polarisation gives them fields. The barriers are the steps at the interfaces, without those. An alloy's small cell can split its top valence bands without any strain, which lifts its valence edge. The small cell also mixes the valleys, so the conduction edge can lie 0.3 eV above the cell's lowest level, and is then uncertain by about 0.1. The line-up is the mean over two cuts of the alloy's cell, of which the first is shown.", "definition": "A barrier is the step in energy that a carrier meets in passing from the first layer into the second, as the mean of the superlattice's two interfaces. For electrons it is the second layer's conduction edge less the first's, and for holes the first layer's valence edge less the second's.", "barriers_eV": {"HSE06": {"electrons": 0.224, "holes": 0.147}, "HSE06 with spin–orbit coupling": {"electrons": 0.224, "holes": 0.148}}, "alignment_as_calculated": "of type I, with both carriers in the first layer, though its smaller barrier is near enough to zero for the method's error to change the type", "fields_along_0001_in_the_superlattices_layers_MV_per_cm": [-0.8, 1.0], "first_layer": {"material": "Al0.1875Ga0.8125N", "cell": "one special quasirandom structure of 32 atoms", "unstrained_a_by_Vegards_law_A": 3.167, "mean_strain_in_plane_percent": -0.16, "strain_along_growth_axis_percent": 0.17, "mean_tensile_stress_in_plane_GPa": -0.5, "mean_bond_lengths_A": {"Al–N": 1.894, "Ga–N": 1.944}, "band_gap_eV": {"HSE06": 3.614, "HSE06 with spin–orbit coupling": 3.612}, "HSE06_valleys_above_conduction_edge_eV": {"Γ": [0.0], "U": [1.89, 1.91, 1.89], "K": [2.65], "M": [2.81, 2.85, 2.81]}, "r2SCAN_splitting_of_top_two_valence_bands_by_strain_and_the_cells_low_symmetry_eV": 0.009, "structure_before_relaxing": {"cell_A": [[6.324, 0.0, 0.0], [-3.162, 5.477, 0.0], [0.0, 0.0, 10.294]], "symbols": ["Al", "N", "Ga", "N", "Ga", "N", "Ga", "N", "Ga", "N", "Ga", "N", "Ga", "N", "Ga", "N", "Al", "N", "Ga", "N", "Ga", "N", "Ga", "N", "Ga", "N", "Al", "N", "Ga", "N", "Ga", "N"], "positions_A": [[-0.0, 1.826, 1.287], [-0.0, 1.826, 3.217], [1.581, 0.913, 3.86], [1.581, 0.913, 0.643], [-0.0, 1.826, 6.434], [-0.0, 1.826, 8.364], [1.581, 0.913, 9.007], [1.581, 0.913, 5.79], [-1.581, 4.564, 1.287], [-1.581, 4.564, 3.217], [-0.0, 3.651, 3.86], [-0.0, 3.651, 0.643], [-1.581, 4.564, 6.434], [-1.581, 4.564, 8.364], [-0.0, 3.651, 9.007], [-0.0, 3.651, 5.79], [3.162, 1.826, 1.287], [3.162, 1.826, 3.217], [4.743, 0.913, 3.86], [4.743, 0.913, 0.643], [3.162, 1.826, 6.434], [3.162, 1.826, 8.364], [4.743, 0.913, 9.007], [4.743, 0.913, 5.79], [1.581, 4.564, 1.287], [1.581, 4.564, 3.217], [3.162, 3.651, 3.86], [3.162, 3.651, 0.643], [1.581, 4.564, 6.434], [1.581, 4.564, 8.364], [3.162, 3.651, 9.007], [3.162, 3.651, 5.79]]}, "structure_after_relaxing": {"cell_A": [[6.324, 0.0, 0.0], [-3.162, 5.477, 0.0], [0.0, 0.0, 10.301]], "symbols": ["Al", "N", "Ga", "N", "Ga", "N", "Ga", "N", "Ga", "N", "Ga", "N", "Ga", "N", "Ga", "N", "Al", "N", "Ga", "N", "Ga", "N", "Ga", "N", "Ga", "N", "Al", "N", "Ga", "N", "Ga", "N"], "positions_A": [[-0.0, 1.824, 1.279], [-0.0, 1.826, 3.167], [1.582, 0.919, 3.838], [1.584, 0.952, 0.693], [0.0, 1.823, 6.435], [-0.0, 1.823, 8.383], [1.583, 0.916, 9.032], [1.581, 0.915, 5.787], [-1.583, 4.562, 1.292], [-1.615, 4.544, 3.243], [0.0, 3.645, 3.85], [0.0, 3.614, 0.67], [-1.588, 4.562, 6.424], [-1.583, 4.567, 8.379], [-0.0, 3.651, 9.019], [0.0, 3.649, 5.798], [3.162, 1.827, 1.29], [3.162, 1.867, 3.187], [4.742, 0.919, 3.838], [4.74, 0.952, 0.693], [3.162, 1.831, 6.425], [3.162, 1.825, 8.373], [4.741, 0.916, 9.032], [4.743, 0.915, 5.787], [1.583, 4.562, 1.292], [1.615, 4.544, 3.243], [3.162, 3.644, 3.844], [3.162, 3.61, 0.665], [1.588, 4.562, 6.424], [1.583, 4.567, 8.379], [3.162, 3.649, 9.021], [3.162, 3.648, 5.74]]}}, "second_layer": {"material": "Al0.375Ga0.625N", "cell": "one special quasirandom structure of 32 atoms", "unstrained_a_by_Vegards_law_A": 3.152, "mean_strain_in_plane_percent": 0.32, "strain_along_growth_axis_percent": -0.0, "mean_tensile_stress_in_plane_GPa": 1.8, "mean_bond_lengths_A": {"Al–N": 1.898, "Ga–N": 1.948}, "band_gap_eV": {"HSE06": 3.986, "HSE06 with spin–orbit coupling": 3.985}, "HSE06_valleys_above_conduction_edge_eV": {"Γ": [0.0], "U": [1.68, 1.68, 1.69], "K": [2.32], "M": [2.51, 2.51, 2.51]}, "r2SCAN_splitting_of_top_two_valence_bands_by_strain_and_the_cells_low_symmetry_eV": 0.044, "structure_before_relaxing": {"cell_A": [[6.324, 0.0, 0.0], [-3.162, 5.477, 0.0], [0.0, 0.0, 10.185]], "symbols": ["Al", "N", "Ga", "N", "Ga", "N", "Al", "N", "Ga", "N", "Al", "N", "Ga", "N", "Ga", "N", "Ga", "N", "Ga", "N", "Ga", "N", "Al", "N", "Ga", "N", "Ga", "N", "Al", "N", "Al", "N"], "positions_A": [[-0.0, 1.826, 1.273], [-0.0, 1.826, 3.183], [1.581, 0.913, 3.819], [1.581, 0.913, 0.637], [-0.0, 1.826, 6.365], [-0.0, 1.826, 8.275], [1.581, 0.913, 8.912], [1.581, 0.913, 5.729], [-1.581, 4.564, 1.273], [-1.581, 4.564, 3.183], [-0.0, 3.651, 3.819], [-0.0, 3.651, 0.637], [-1.581, 4.564, 6.365], [-1.581, 4.564, 8.275], [-0.0, 3.651, 8.912], [-0.0, 3.651, 5.729], [3.162, 1.826, 1.273], [3.162, 1.826, 3.183], [4.743, 0.913, 3.819], [4.743, 0.913, 0.637], [3.162, 1.826, 6.365], [3.162, 1.826, 8.275], [4.743, 0.913, 8.912], [4.743, 0.913, 5.729], [1.581, 4.564, 1.273], [1.581, 4.564, 3.183], [3.162, 3.651, 3.819], [3.162, 3.651, 0.637], [1.581, 4.564, 6.365], [1.581, 4.564, 8.275], [3.162, 3.651, 8.912], [3.162, 3.651, 5.729]]}, "structure_after_relaxing": {"cell_A": [[6.324, 0.0, 0.0], [-3.162, 5.477, 0.0], [0.0, 0.0, 10.204]], "symbols": ["Al", "N", "Ga", "N", "Ga", "N", "Al", "N", "Ga", "N", "Al", "N", "Ga", "N", "Ga", "N", "Ga", "N", "Ga", "N", "Ga", "N", "Al", "N", "Ga", "N", "Ga", "N", "Al", "N", "Al", "N"], "positions_A": [[-0.002, 1.822, 1.254], [-0.003, 1.865, 3.158], [1.576, 0.917, 3.807], [1.542, 0.931, 0.619], [-0.001, 1.829, 6.381], [0.001, 1.787, 8.33], [1.578, 0.914, 8.927], [1.583, 0.916, 5.751], [-1.585, 4.564, 1.258], [-1.549, 4.542, 3.215], [0.002, 3.645, 3.813], [0.002, 3.612, 0.661], [-1.575, 4.562, 6.379], [-1.611, 4.585, 8.335], [0.005, 3.651, 8.921], [0.036, 3.668, 5.721], [3.164, 1.827, 1.232], [3.165, 1.828, 3.181], [4.747, 0.914, 3.818], [4.781, 0.929, 0.609], [3.163, 1.824, 6.402], [3.162, 1.822, 8.367], [4.747, 0.907, 8.915], [4.742, 0.875, 5.773], [1.583, 4.567, 1.26], [1.548, 4.545, 3.209], [3.159, 3.652, 3.829], [3.159, 3.657, 0.587], [1.576, 4.563, 6.377], [1.611, 4.585, 8.279], [3.157, 3.656, 8.902], [3.128, 3.667, 5.783]]}}, "superlattice_before_relaxing": {"cell_A": [[6.324, 0.0, 0.0], [-3.162, 5.477, 0.0], [0.0, 0.0, 30.757]], "symbols": ["Al", "N", "Ga", "N", "Ga", "N", "Ga", "N", "Ga", "N", "Ga", "N", "Ga", "N", "Ga", "N", "Al", "N", "Ga", "N", "Ga", "N", "Ga", "N", "Ga", "N", "Al", "N", "Ga", "N", "Ga", "N", "Al", "N", "Ga", "N", "Ga", "N", "Ga", "N", "Al", "N", "Ga", "N", "Ga", "N", "Al", "N", "Al", "N", "Ga", "N", "Ga", "N", "Al", "N", "Ga", "N", "Al", "N", "Ga", "N", "Ga", "N", "Ga", "N", "Ga", "N", "Ga", "N", "Al", "N", "Ga", "N", "Ga", "N", "Al", "N", "Al", "N", "Al", "N", "Ga", "N", "Ga", "N", "Al", "N", "Ga", "N", "Ga", "N", "Ga", "N", "Ga", "N"], "positions_A": [[-0.0, 1.824, 1.279], [-0.0, 1.826, 3.167], [1.582, 0.919, 3.838], [1.584, 0.952, 0.693], [0.0, 1.823, 6.435], [0.0, 1.823, 8.383], [1.583, 0.916, 9.032], [1.581, 0.915, 5.787], [-1.583, 4.562, 1.292], [-1.615, 4.544, 3.243], [-0.0, 3.645, 3.85], [0.0, 3.614, 0.67], [-1.588, 4.562, 6.424], [-1.583, 4.567, 8.379], [-0.0, 3.651, 9.019], [-0.0, 3.649, 5.798], [3.162, 1.827, 1.29], [3.162, 1.867, 3.187], [4.742, 0.919, 3.838], [4.74, 0.952, 0.693], [3.162, 1.831, 6.425], [3.162, 1.825, 8.373], [4.741, 0.916, 9.032], [4.743, 0.915, 5.787], [1.583, 4.562, 1.292], [1.615, 4.544, 3.243], [3.162, 3.644, 3.844], [3.162, 3.61, 0.665], [1.588, 4.562, 6.424], [1.583, 4.567, 8.379], [3.162, 3.649, 9.021], [3.162, 3.648, 5.74], [-0.0, 1.824, 11.58], [-0.0, 1.826, 13.468], [1.582, 0.919, 14.14], [1.584, 0.952, 10.995], [-1.583, 4.562, 11.594], [-1.615, 4.544, 13.544], [-0.0, 3.645, 14.151], [0.0, 3.614, 10.972], [3.162, 1.827, 11.592], [3.162, 1.867, 13.488], [4.742, 0.919, 14.14], [4.74, 0.952, 10.995], [1.583, 4.562, 11.594], [1.615, 4.544, 13.544], [3.162, 3.644, 14.145], [3.162, 3.61, 10.967], [-0.002, 1.822, 16.706], [-0.003, 1.865, 18.61], [1.576, 0.917, 19.259], [1.542, 0.931, 16.071], [-0.001, 1.829, 21.833], [0.001, 1.787, 23.782], [1.578, 0.914, 24.379], [1.583, 0.916, 21.203], [-1.585, 4.564, 16.711], [-1.549, 4.542, 18.667], [0.002, 3.645, 19.266], [0.002, 3.612, 16.113], [-1.575, 4.562, 21.831], [-1.611, 4.585, 23.787], [0.005, 3.651, 24.373], [0.036, 3.668, 21.174], [3.164, 1.827, 16.684], [3.165, 1.828, 18.634], [4.747, 0.914, 19.27], [4.781, 0.929, 16.061], [3.163, 1.824, 21.855], [3.162, 1.822, 23.819], [4.747, 0.907, 24.367], [4.742, 0.875, 21.225], [1.583, 4.567, 16.712], [1.548, 4.545, 18.661], [3.159, 3.652, 19.281], [3.159, 3.657, 16.04], [1.576, 4.563, 21.829], [1.611, 4.585, 23.731], [3.157, 3.656, 24.354], [3.128, 3.667, 21.235], [-0.002, 1.822, 26.91], [-0.003, 1.865, 28.814], [1.576, 0.917, 29.462], [1.542, 0.931, 26.275], [-1.585, 4.564, 26.914], [-1.549, 4.542, 28.871], [0.002, 3.645, 29.469], [0.002, 3.612, 26.317], [3.164, 1.827, 26.888], [3.165, 1.828, 28.837], [4.747, 0.914, 29.474], [4.781, 0.929, 26.265], [1.583, 4.567, 26.915], [1.548, 4.545, 28.865], [3.159, 3.652, 29.484], [3.159, 3.657, 26.243]]}, "superlattice_after_relaxing": {"cell_A": [[6.324, 0.0, 0.0], [-3.162, 5.477, 0.0], [0.0, 0.0, 30.757]], "symbols": ["Al", "N", "Ga", "N", "Ga", "N", "Ga", "N", "Ga", "N", "Ga", "N", "Ga", "N", "Ga", "N", "Al", "N", "Ga", "N", "Ga", "N", "Ga", "N", "Ga", "N", "Al", "N", "Ga", "N", "Ga", "N", "Al", "N", "Ga", "N", "Ga", "N", "Ga", "N", "Al", "N", "Ga", "N", "Ga", "N", "Al", "N", "Al", "N", "Ga", "N", "Ga", "N", "Al", "N", "Ga", "N", "Al", "N", "Ga", "N", "Ga", "N", "Ga", "N", "Ga", "N", "Ga", "N", "Al", "N", "Ga", "N", "Ga", "N", "Al", "N", "Al", "N", "Al", "N", "Ga", "N", "Ga", "N", "Al", "N", "Ga", "N", "Ga", "N", "Ga", "N", "Ga", "N"], "positions_A": [[-0.0, 1.828, 1.268], [-0.0, 1.828, 3.156], [1.58, 0.918, 3.825], [1.581, 0.952, 0.691], [-0.0, 1.823, 6.427], [-0.0, 1.822, 8.377], [1.584, 0.915, 9.023], [1.58, 0.914, 5.778], [-1.577, 4.557, 1.276], [-1.613, 4.542, 3.23], [-0.001, 3.645, 3.841], [-0.001, 3.606, 0.613], [-1.589, 4.562, 6.412], [-1.584, 4.566, 8.372], [-0.0, 3.651, 9.012], [-0.0, 3.648, 5.79], [3.161, 1.825, 1.285], [3.161, 1.865, 3.181], [4.743, 0.918, 3.825], [4.742, 0.952, 0.693], [3.162, 1.831, 6.411], [3.162, 1.826, 8.364], [4.74, 0.915, 9.023], [4.744, 0.914, 5.777], [1.575, 4.557, 1.276], [1.612, 4.542, 3.229], [3.161, 3.644, 3.828], [3.161, 3.607, 0.67], [1.588, 4.562, 6.412], [1.584, 4.566, 8.372], [3.162, 3.648, 9.017], [3.162, 3.649, 5.727], [-0.0, 1.823, 11.57], [0.0, 1.824, 13.457], [1.577, 0.92, 14.142], [1.585, 0.952, 10.989], [-1.583, 4.564, 11.59], [-1.614, 4.545, 13.544], [-0.0, 3.64, 14.145], [-0.0, 3.614, 10.968], [3.162, 1.825, 11.59], [3.162, 1.863, 13.491], [4.747, 0.92, 14.141], [4.739, 0.952, 10.989], [1.582, 4.564, 11.59], [1.614, 4.545, 13.544], [3.162, 3.644, 14.136], [3.162, 3.609, 10.967], [-0.001, 1.829, 16.721], [-0.002, 1.869, 18.621], [1.576, 0.916, 19.267], [1.543, 0.934, 16.103], [-0.0, 1.832, 21.841], [0.001, 1.789, 23.79], [1.578, 0.916, 24.385], [1.583, 0.916, 21.211], [-1.583, 4.557, 16.708], [-1.548, 4.541, 18.669], [0.004, 3.648, 19.275], [-0.0, 3.606, 16.096], [-1.574, 4.563, 21.841], [-1.61, 4.586, 23.797], [0.006, 3.653, 24.385], [0.037, 3.671, 21.181], [3.163, 1.831, 16.704], [3.165, 1.83, 18.648], [4.749, 0.912, 19.276], [4.781, 0.935, 16.099], [3.164, 1.825, 21.861], [3.162, 1.824, 23.825], [4.747, 0.909, 24.374], [4.743, 0.875, 21.231], [1.583, 4.559, 16.704], [1.548, 4.543, 18.66], [3.159, 3.655, 19.29], [3.163, 3.65, 16.028], [1.577, 4.564, 21.84], [1.612, 4.586, 23.74], [3.157, 3.657, 24.365], [3.128, 3.67, 21.243], [-0.001, 1.821, 26.916], [-0.001, 1.862, 28.817], [1.575, 0.92, 29.487], [1.542, 0.933, 26.278], [-1.585, 4.569, 26.921], [-1.548, 4.548, 28.878], [-0.001, 3.641, 29.471], [0.002, 3.614, 26.328], [3.163, 1.825, 26.897], [3.162, 1.823, 28.841], [4.748, 0.92, 29.49], [4.782, 0.93, 26.271], [1.584, 4.57, 26.928], [1.547, 4.549, 28.882], [3.162, 3.648, 29.485], [3.158, 3.658, 26.253]]}, "run_times": ["r²SCAN+rVV10 relaxation of a strained layer in VASP, 2 runs (32 atoms): 844 to 1,410 s each on 16 vCPUs (AMD EPYC, Intel Xeon).", "r²SCAN and HSE06 levels of a strained layer in VASP, 2 runs (32 atoms): 1,897 to 2,541 s each on 16 vCPUs (AMD EPYC, Intel Xeon).", "r²SCAN levels of a strained layer, without and with spin–orbit coupling, in VASP, 2 runs (32 atoms): 649 to 748 s each on 16 vCPUs (Intel Xeon).", "r²SCAN relaxation of the superlattice in VASP, 2 runs (96 atoms): 888 to 1,098 s each on 60 vCPUs (Intel Xeon)."]}